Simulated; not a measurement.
{"formula": "CaBPO5", "space_group": "P3_121", "property": "refractive index and optical absorption", "method": {"name": "r²SCAN by independent particles, moved to HSE06's gap, without excitons, local fields, phonons or spin–orbit coupling", "program": "dft", "known_error": "In our tests on 54 crystals with direct gaps over 1.2 eV, it missed the refractive index measured below the gap by 3% on average, while Abbe numbers were about a quarter too high, and absorption near the edge was often only half the measured."}, "notes": ["The onsets share the error of HSE06's gap. In our tests on 19 crystals other than halides to which it gave over 6 eV, HSE06 missed the measured gap, mostly an edge of absorption, by 0.65 eV on average, and was usually too narrow.", "The remaining notes are on the crystal's structure and ground state.", "The gap in r²SCAN is typically 20 to 30% too narrow, by our tests."], "structure": {"cell": {"a": 6.623, "c": 6.723}, "sites": [["Ca", "3a", 0.3982, 0, "1/3"], ["B", "3a", 0.8977, 0, "1/3"], ["P", "3b", 0.4186, 0, "5/6"], ["O", "3b", 0.9521, 0, "5/6"], ["O", "6c", 0.1369, 0.6033, 0.3193], ["O", "6c", 0.158, 0.3503, 0.0402]], "relaxed_in": "r²SCAN", "starting_structure": "a calculated one from the Materials Project"}, "values": {"refractive_index_at_long_wavelengths": 1.65, "electronic_permittivity": 2.73, "refractive_index_at_589_nm": 1.66, "refractive_index_at_589_nm_by_polarisation": {"across c": 1.66, "along c": 1.67}, "birefringence_at_long_wavelengths": 0.012, "birefringence_at_589_nm": 0.012, "abbe_number": 85, "onset_of_direct_absorption_at_1_per_μm_eV": 8.33, "onset_above_band_gap_eV": 0.95, "onset_of_direct_absorption_at_10_per_μm_eV": 9.1, "direct_absorption_at_589_nm_per_μm": 0, "efficiency_of_an_ideal_solar_cell_0.5_μm_thick_by_direct_absorption_percent": 0.0}, "ground_state": {"method": "r²SCAN", "program": "dft", "energy_above_hull_meV_per_atom": 0, "magnetic_order": "none"}, "notes_on_the_results": {"notes": ["Every transition is moved up by 1.16 eV, which makes the least direct gap 7.38 eV, as in HSE06. That is also its band gap.", "The transition across r²SCAN's least direct gap, at Γ, is forbidden or nearly so: its Kane energy 2|p|²/m is under 0.01 eV. The first transition at that point whose mean Kane energy is 1 eV or more lies 1.78 eV higher.", "Direct absorption that is under 1 per μm, but can still matter in a thick piece, begins at the least direct gap of 7.38 eV.", "Some polarisation reaches 1 per μm at 8.31 eV, and at 8.46 eV all of them do, a spread of 0.14 eV. By axis, it is first reached at 8.31 eV across c and 8.46 eV along c.", "Up to 14 eV, the mean ε₂, smoothed, has a peak of 3.3 at 11.4 eV."]}, "run_times": {"this_property": ["HSE06 single point (24 atoms, 3×3×3 k-mesh): 23 s on 16 vCPUs (AMD EPYC).", "r²SCAN single point with independent-particle optics, 2 runs (24 atoms, 5×5×5 k-mesh): 24 s (1 k-point for the optics, 59 empty bands) and 6.8 min (80 empty bands) on 4 vCPUs (AMD EPYC).", "Together these used 35 vCPU-minutes."]}}